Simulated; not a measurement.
{"formula": "CoRuSb4", "space_group": "P2/m", "property": "Mössbauer parameters", "of": {"nucleus": "99Ru"}, "method": {"name": "r²SCAN", "program": "dft", "known_error": "In our tests its isomer shifts missed 11 measured ones by 0.06 mm/s on average, of a range of 1.9."}, "notes": ["The parameters are for atoms at rest. Velocities are for the γ ray of 89.4 keV. The coupling is eQVzz, for the excited level's tabulated quadrupole moment Q of +231 mb (Stone, IAEA, INDC(NDS)-0833, 2021).", "The hyperfine field rests on the calculated magnetic order, leaves out its orbital and dipolar parts, which can be as large, and isn't given as a value. In our tests on two oxides, with parallel spins, it was 0.9 and 2.9 times the measured one.", "The isomer shift is against Ru metal, from the density at the nucleus by a straight line that is fitted to the measured shifts of 11 sites. Four of those are complex ions, which we calculated in salts of our own choice. We haven't compared this nucleus's calculated couplings with measured ones.", "Spin–orbit coupling is left out, which can move the gradients at and beside Sb. In our tests it moved some heavy elements' by next to nothing, and Bi's in Bi₂Se₃ by over half.", "The gradients are those of the magnetic state, whose order, uneven filling of the orbitals or slight distortion can give a site a gradient or an asymmetry that the structure's symmetry forbids.", "The remaining notes are on the crystal's structure and ground state.", "r²SCAN puts the magnetic metals Cr, Fe and Co too low in energy beside many of their compounds, so one that has been made can seem unstable, most of all where that element is among its competing phases.", "The ground state's two gaps alone don't show whether spin–orbit coupling has inverted the bands.", "r²SCAN can choose the wrong magnetic order, or give one to a crystal that really has none."], "caution": "The crystal's structure or ground state is in some doubt; see the notes after the results.", "structure": {"cell": {"a": 5.803, "b": 3.277, "c": 6.558, "beta": 90.14}, "sites": [["Ru", "1a", 0, 0, 0], ["Co", "1h", 0.5, 0.5, 0.5], ["Sb", "2m", 0.1981, 0, 0.3646], ["Sb", "2n", 0.3177, 0.5, 0.852]], "relaxed_in": "r²SCAN", "starting_structure": "a guess, made by putting other elements into a known structure and scaling its cell"}, "values": {"sites": {"Ru": {"isomer_shift_mm_per_s": -0.56, "quadrupole_coupling_mm_per_s": 1.16, "Vzz_1e21_V_per_m2": 15.0, "asymmetry": 0.8, "Vzz_axis": "along b", "contact_hyperfine_field_T": null}}}, "ground_state": {"method": "r²SCAN", "program": "dft", "energy_above_hull_meV_per_atom": 31, "magnetic_order": "antiferromagnetic"}, "notes_on_the_results": {"notes": ["At Ru the calculation gives a contact hyperfine field of zero.", "By Löwdin's projections, Ru's d orbitals hold 7.58 electrons, and dxy + dx²−y² − (dxz + dyz)/2 − dz² is +0.22, with z along the axis of Vzz. These counts move charge from anions to cations, so they compare only between sites with like neighbours, and to about 0.03 electron. A positive imbalance makes Vzz more positive, but uneven p orbitals, which aren't counted, often outweigh it.", "The remaining notes are on the crystal's structure and ground state.", "In r²SCAN, a gap as narrow as this crystal's is often half the real one, or less."]}, "run_times": {"this_property": ["r²SCAN single point with electric field gradients (12 atoms, 405 k-points, spin-polarised): 50 s on 16 vCPUs (AMD EPYC).", "r²SCAN single point (12 atoms, 405 k-points, spin-polarised): 68 s on 16 vCPUs (AMD EPYC).", "Together these used 31 vCPU-minutes."]}}